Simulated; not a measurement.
{"formula": "Cu8O7", "space_group": "I-4m2", "property": "relaxed structure and formation energy", "method": {"name": "r²SCAN+U (U = 3 eV on Cu)", "program": "dft", "known_error": "On oxides, oxysalts and halides of mono- and divalent Cu in our tests, each left out of the fit of its elements' energies, it missed measured formation enthalpies by 0.02 eV per atom on average. Its competing phases and elements may have used one too. Put on one zero, their energies agreed within 0.13 meV per atom in nine of ten, but about one magnetic run in fifty ended in another state."}, "notes": ["A learned potential took the relaxation's first steps, and DFT finished it. No distortion of lower symmetry was looked for, except any that an order of spins or orbitals brings, so the crystal may be unstable against one.", "The hull is built from a list of measured and predicted phases of these elements, in the same method. Most of those were relaxed by a learned potential and then loosely by DFT, which in a few left the potential's cell as it was.", "The energies of the metals with a U, and of O₂, F₂ and Cl₂, each have a shift that is fitted to measured formation enthalpies.", "The states at the Fermi level are averaged over about 0.1 eV.", "A label such as Cu1 counts that element's sites, in the structure's order.", "The formation energy is relative to Cu's fitted energy and O₂'s fitted energy.", "r²SCAN+U can choose the wrong magnetic order, or give one to a crystal that really has none."], "caution": "Some of these results are doubtful; see the notes after them.", "values": {"formation_energy_eV_per_atom": -0.667, "energy_above_hull_meV_per_atom": 98, "band_gap_eV": 0.0, "states_at_fermi_level_per_eV_per_atom": 0.13, "unenhanced_sommerfeld_coefficient_mJ_per_K2_per_mol_of_atoms": 0.3, "density_g_per_cm3": 6.11, "volume_Å3_per_atom": 11.24, "magnetic_order": "ferrimagnetic", "kind_of_order_is_decided_in_this_method": false, "net_moment_μB_per_formula_unit": 0.0, "dimensions_of_bonding": 3, "is_polar": false, "nearest_neighbours_Å": {"Cu–O": 1.87}, "neighbours": {"Cu1": "3 O (1 at 1.87, 1 at 1.90 and 1 at 2.00 Å) and 4 Cu (1 at 2.84, 2 at 2.88 and 1 at 2.92 Å)", "Cu2": "4 O at 1.91 to 1.97 Å and 4 Cu (1 at 2.84, 2 at 2.88 and 1 at 2.92 Å) [CuO₄ square, angles 81 to 96°]", "O1": "4 Cu at 2.00 Å", "O2, O4 and O5": "4 Cu at 1.87 to 1.97 Å", "O3": "4 Cu at 1.93 Å"}, "lowest_mixture_of_other_formulas": [{"formula": "CuO", "space_group": "C2/c", "share_of_atoms": 0.8, "formation_energy_eV_per_atom": -0.813, "structure_is_from": "the Materials Project"}, {"formula": "Cu2O", "space_group": "Pn-3m", "share_of_atoms": 0.2, "formation_energy_eV_per_atom": -0.575, "structure_is_from": "the Materials Project"}], "energy_above_that_mixture_meV_per_atom": 98}, "structure": {"cell": {"a": 5.762, "c": 10.156}, "sites": [["Cu", "8i", 0.2537, 0, 0.1338], ["Cu", "8i", 0.2533, 0, 0.621], ["O", "2a", 0, 0, 0], ["O", "2b", 0, 0, 0.5], ["O", "2c", 0, 0.5, 0.25], ["O", "4e", 0, 0, 0.2535], ["O", "4f", 0, 0.5, 0.5134]], "relaxed_in": "r²SCAN+U (U = 3 eV on Cu)", "before_relaxation": {"source": "a calculated one from the Alexandria database", "space_group": "I-4m2", "cell": {"a": 5.848, "c": 10.126}, "sites": [["Cu", "8i", 0.2527, 0, 0.1344], ["Cu", "8i", 0.2544, 0, 0.6206], ["O", "2a", 0, 0, 0], ["O", "2b", 0, 0, 0.5], ["O", "2c", 0, 0.5, 0.25], ["O", "4e", 0, 0, 0.2544], ["O", "4f", 0, 0.5, 0.5154]]}}, "notes_on_the_results": {"notes": ["Another order lies about as low in the rougher runs, and the net moment is small, so the kind of order isn't decided.", "Another structure of this formula, one from the Materials Project in space group Cm, lies 10 meV per atom below the crystal. That structure has a formation energy of −0.677 eV per atom and 11.2 Å³ per atom, and is listed with 15 atoms in its primitive cell. On its own mesh of k-points, that structure's gap is 0.1 eV in r²SCAN+U (a full calculation may find another magnetic order, and a gap that differs by about 1 eV).", "In its magnetic order, a distortion strains the crystal by up to 2.5% and shifts atoms by up to 0.07 Å, which is averaged out in the structure that is given.", "Occupations of the d shells' natural orbitals, out of 1 for each spin, with U = 3 eV on Cu: Cu1, majority 1.00 × 2, 0.99 × 2, 0.94 and minority 1.00, 0.99 × 2, 0.98, 0.68; Cu2, majority 1.00 × 2, 0.99 × 2, 0.98 and minority 1.00 × 2, 0.99, 0.97, 0.41.", "The electrons with a U may settle in several states, and this is the lowest that a search found in this cell.", "It has no gap, as the valence and conduction bands overlap, by at least 0.29 eV.", "The crystal comes out as a metal with its U, which suits insulators: a U favours moments, and an order of charges or orbitals that would open a gap can be missed."]}, "run_times": {"relaxation_and_ground_state": ["The learned potential PET-MAD, first guess at the structure, which DFT may not use (15 atoms): 12 s on 4 vCPUs (AMD EPYC).", "r²SCAN+U single point, 10 runs (15 atoms): from 14 s (200 k-points, light settings) to 32 s (6×6×6 k-mesh, spin-polarised, light settings) on 4 vCPUs (AMD EPYC), summing to 4.1 min.", "r²SCAN+U single point, 48 runs (spin-polarised): from 13 s to 2.2 min (both of those: 15 atoms, 200 k-points, light settings) on 16 vCPUs (AMD EPYC), summing to 26 min.", "r²SCAN+U search for the lowest filling of the orbitals, 3 runs (15 atoms, 16 k-points, spin-polarised, light settings): 25 s to 5.8 min each on 4 vCPUs (AMD EPYC), summing to 7.4 min.", "r²SCAN+U relaxation, 6 runs (spin-polarised): from 28 s (15 atoms, 245 k-points, 6 steps) to 1.8 min (15 atoms, 245 k-points, 5 steps) on 16 vCPUs, summing to 6.0 min.", "r²SCAN+U single point with band energies, 4 runs (15 atoms, 600 k-points, spin-polarised): from 41 s (bands at 11 k-points) to 1.9 min (bands at 398 k-points) on 16 vCPUs (AMD EPYC), summing to 4.6 min.", "Together these used 11 vCPU-hours."]}}